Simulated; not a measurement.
{"material": "amorphous SiO₂/largely crystalline HfO₂ with an oxide layer of 75% Y and 25% Mo", "family": "dipole layers between amorphous silica and largely crystalline hafnia", "design": {"dopant": "Y", "codopant": "Mo", "share": 25}, "added_cations_1e14_per_cm2": {"Mo": 1.81, "Y": 5.44}, "method": "Learned potentials made this structure. NEP89 quenched the two films, and PET-MAD relaxed them, and then, with every mass set to 25 u, melted the middle of the stack at 5000 K, held it at 3200 K for 4.5 ps, cooled it to 1400 K in 9 ps and then to 100 K, and relaxed it. r²SCAN at 500 eV (PAW, Γ point, dipole correction) then relaxed it for up to 12 steps, towards 0.12 eV/Å. Atoms tagged 0 stayed where the potentials put them, and those tagged 2 moved as one body. The undoped stacks' and crystalline oxides' values were calculated beforehand in the DFT code, with the same PAW files. A threshold shift is the vacuum step of a blank, which is the same stack with a layer of HfO₂, less this stack's.", "check_against_measurements": "This method missed its check: for six elements, differences between mean shifts were 0.32 V off, where 0.25 was allowed and predicting no change gives 0.44. That supports a large change's direction, and not its size. The other quantities are unchecked. No measured shift was compared for Mo. Measured with Y alone, in other stacks: −0.14 V for 0.1 nm of its oxide, and −0.22 V for 0.7 nm (Zheng et al., IEEE Transactions on Electron Devices, 2022).", "limits": "There is no silicon channel, gate metal or fixed charge, and the layer was put at the interface by hand. The potentials have no explicit long-range electrostatics. PET-MAD's energies favour large dipoles more than r²SCAN's do, so it probably exaggerates differences between layers. The slab's free faces can set its gap. The melt's height is fixed by an assumed volume for each oxide, which the added thickness mostly repeats.", "note": "This is one small glass. Its step scatters from glass to glass by 0.6 to 1.2 V, depending on the layer, so only the mean of many is a prediction. A state's shares are as the DFT code divides it among the atoms, and another division would give other shares.", "zero_of_the_shifts": "The blank only adds HfO₂ to HfO₂, which should shift nothing, yet its vacuum step lies 0.26 ± 0.05 V from that of the stack with no layer, for an unknown cause. So the zero of these shifts is unsure by about that much, and those from the blank were mostly more negative than the measured ones.", "threshold_shift_of_all_cells_V": {"mean": -0.419, "standard_error": 0.08, "cells": 128, "mean_from_the_stack_with_no_layer": -0.154}, "r2SCAN": {"vacuum_step_hafnia_less_silica_eV": -1.061, "slab_gap_eV": 2.311, "highest_filled_state_shares": {"O": 0.96, "Si": 0.0, "Hf": 0.04, "Mo": 0.0, "Y": 0.0}, "lowest_empty_state_shares": {"O": 0.38, "Si": 0.0, "Hf": 0.04, "Mo": 0.56, "Y": 0.01}, "threshold_shift_V": -0.641, "largest_force_left_eV_per_angstrom": 0.116, "dopants": {"Mo": {"effective_coordination_number": 3.94, "oxygen_bond_angstrom": 1.788, "share_of_its_oxygens_on_Si": 0.25, "share_of_its_oxygens_on_Hf": 0.5}, "Y": {"effective_coordination_number": 5.82, "oxygen_bond_angstrom": 2.298, "share_of_its_oxygens_on_Si": 0.42, "share_of_its_oxygens_on_Hf": 0.71}}, "Si_O_Si_bridges": 40, "oxygens_on_one_Si": 16, "O_O_bonds": 0}, "structure_from_the_learned_potentials": {"cell_angstrom": [10.5, 10.5, 30.0], "elements": "O O O O O Si Si Si Si O Si Si O O O O O O O O Si Si O O Si Si O O O O Si O O Si Si O O Si O O Si Si Si Si O Si O O O O O O Si Si O O O Si O O O O O Si O O O O O Si O O Hf O Hf Hf Hf Hf O O O O O O O O O O O Hf O O O O O O O O O O O O O O Hf Hf Hf O O O O O Hf Hf Hf O O O O O Hf Hf Hf Hf Hf Hf O Hf O Hf Hf O O O O O Hf Hf O O Hf O O O Mo O Y Y O Y O O O Mo O O O Y O O O Y O O O O Y", "tags": "01101001111001001110010101100011110000111111101110000111000000000011100122111121112121122122212112121221121221212121121212212222112211112122211211111111111111111111111", "positions_angstrom": [[1.5, 6.109, 8.809], [7.914, 3.481, 14.722], [2.867, 4.078, 11.3], [9.453, 1.032, 5.482], [7.95, 6.454, 11.617], [4.208, 8.184, 6.488], [9.647, 2.476, 6.277], [8.86, 5.18, 11.191], [3.74, 9.466, 14.431], [2.042, 1.784, 12.62], [6.83, 4.114, 9.581], [3.072, 6.487, 8.676], [7.533, 4.379, 8.179], [3.612, 6.575, 10.224], [8.498, 3.562, 5.864], [2.8, 2.696, 7.802], [2.188, 1.727, 10.039], [8.017, 3.905, 10.677], [2.487, 4.808, 14.551], [9.347, 2.106, 7.84], [7.524, 4.675, 6.592], [3.08, 5.688, 11.542], [7.769, 8.031, 7.921], [2.485, 9.723, 13.425], [6.704, 9.218, 7.951], [0.098, 6.868, 9.182], [4.404, 6.022, 12.496], [3.265, 4.152, 5.717], [8.193, 6.123, 6.208], [9.105, 8.671, 5.681], [2.787, 2.464, 11.354], [6.396, 0.787, 11.264], [9.269, 0.254, 9.95], [9.884, 9.53, 10.86], [9.963, 10.041, 5.994], [0.976, 9.902, 5.474], [5.645, 8.907, 6.766], [2.952, 1.328, 8.666], [0.667, 10.2, 11.611], [5.397, 5.489, 14.905], [5.099, 6.66, 13.856], [1.226, 4.424, 15.533], [9.091, 4.427, 14.151], [1.342, 0.328, 12.921], [9.832, 5.697, 10.009], [2.338, 2.895, 6.245], [7.316, 0.962, 14.027], [3.963, 7.814, 14.387], [4.335, 1.919, 11.354], [3.351, 7.867, 7.841], [0.69, 3.065, 6.113], [9.98, 10.101, 7.616], [4.397, 5.188, 6.355], [5.364, 1.456, 10.138], [6.013, 8.9, 9.406], [5.022, 2.362, 13.879], [5.934, 4.643, 6.152], [2.359, 10.478, 6.09], [3.961, 5.355, 7.924], [3.424, 9.337, 5.668], [2.252, 0.192, 7.722], [2.692, 1.472, 5.495], [4.458, 0.77, 8.93], [8.807, 7.499, 6.814], [10.143, 7.243, 7.677], [4.354, 6.725, 5.741], [1.787, 6.376, 12.104], [5.936, 5.345, 9.992], [6.066, 2.691, 9.438], [9.003, 0.622, 8.398], [7.481, 0.161, 7.968], [0.011, 8.255, 10.032], [3.95, 5.083, 24.097], [5.1, 3.332, 24.522], [3.205, 10.141, 17.804], [0.062, 10.196, 18.46], [8.432, 7.626, 13.302], [8.455, 8.255, 20.534], [10.35, 3.341, 24.526], [9.903, 9.544, 20.201], [6.809, 5.028, 18.594], [9.784, 1.42, 19.182], [2.658, 3.339, 24.472], [6.766, 10.22, 16.931], [5.421, 5.083, 22.708], [1.407, 5.466, 18.686], [1.494, 8.57, 15.817], [5.42, 8.585, 22.705], [10.347, 10.34, 24.52], [8.231, 1.86, 20.411], [7.905, 10.339, 24.471], [7.947, 8.588, 22.514], [5.421, 1.586, 22.703], [0.749, 5.934, 15.981], [2.656, 10.336, 24.468], [4.379, 4.708, 17.596], [1.675, 3.655, 20.574], [2.7, 1.591, 22.513], [7.14, 1.659, 18.694], [2.698, 8.59, 22.508], [6.163, 3.163, 16.604], [5.098, 10.335, 24.518], [5.095, 6.833, 24.52], [9.833, 8.298, 17.292], [7.905, 5.172, 20.336], [1.286, 10.341, 22.995], [1.287, 7.268, 17.45], [7.949, 5.087, 22.516], [10.346, 6.838, 24.522], [8.9, 3.755, 17.2], [7.904, 6.842, 24.471], [1.727, 8.902, 18.583], [6.539, 3.335, 22.996], [10.278, 9.426, 15.25], [1.289, 3.342, 22.997], [1.455, 6.794, 20.895], [8.28, 8.854, 14.947], [7.95, 1.591, 22.515], [9.57, 0.249, 16.683], [7.908, 3.339, 24.472], [7.77, 8.498, 16.88], [3.948, 8.584, 24.094], [9.198, 8.588, 24.099], [6.131, 10.273, 18.922], [6.535, 6.835, 22.996], [9.202, 5.088, 24.1], [2.654, 6.84, 24.464], [3.954, 1.585, 24.096], [7.482, 8.675, 18.861], [7.37, 4.81, 16.455], [6.537, 10.336, 22.996], [0.17, 8.59, 22.709], [10.478, 3.814, 14.724], [6.692, 3.301, 20.794], [9.251, 3.631, 20.208], [3.958, 5.724, 19.923], [9.202, 1.59, 24.1], [4.88, 6.607, 18.129], [0.172, 1.594, 22.709], [2.699, 5.085, 22.511], [1.284, 6.839, 22.992], [1.655, 0.906, 18.074], [10.356, 7.93, 13.789], [0.17, 5.089, 22.707], [5.896, 1.078, 13.094], [6.966, 10.467, 20.771], [5.492, 3.187, 18.827], [5.964, 7.26, 10.791], [3.247, 7.052, 17.184], [0.323, 3.2, 18.511], [1.788, 3.46, 16.677], [6.824, 6.84, 20.915], [8.517, 5.873, 14.751], [2.247, 5.359, 20.302], [4.711, 8.8, 18.574], [0.299, 0.459, 14.122], [9.51, 4.684, 12.593], [4.141, 3.822, 15.657], [3.722, 10.181, 15.849], [6.578, 6.886, 16.852], [9.277, 6.562, 19.978], [1.748, 6.972, 14.14], [5.0, 10.059, 13.526], [6.302, 7.545, 13.252], [4.486, 0.996, 18.623], [8.738, 9.029, 11.889], [7.917, 1.713, 16.385]]}, "structure_after_r2SCAN": {"cell_angstrom": [10.5, 10.5, 30.0], "elements": "O O O O O Si Si Si Si O Si Si O O O O O O O O Si Si O O Si Si O O O O Si O O Si Si O O Si O O Si Si Si Si O Si O O O O O O Si Si O O O Si O O O O O Si O O O O O Si O O Hf O Hf Hf Hf Hf O O O O O O O O O O O Hf O O O O O O O O O O O O O O Hf Hf Hf O O O O O Hf Hf Hf O O O O O Hf Hf Hf Hf Hf Hf O Hf O Hf Hf O O O O O Hf Hf O O Hf O O O Mo O Y Y O Y O O O Mo O O O Y O O O Y O O O O Y", "tags": "01101001111001001110010101100011110000111111101110000111000000000011100122111121112121122122212112121221121221212121121212212222112211112122211211111111111111111111111", "positions_angstrom": [[1.5, 6.109, 8.809], [7.938, 3.698, 14.767], [2.885, 4.184, 11.32], [9.453, 1.032, 5.482], [7.926, 6.493, 11.613], [4.208, 8.184, 6.488], [9.647, 2.476, 6.277], [8.85, 5.225, 11.2], [3.764, 9.705, 14.464], [2.076, 1.903, 12.593], [6.823, 4.13, 9.583], [3.072, 6.487, 8.676], [7.533, 4.379, 8.179], [3.612, 6.611, 10.21], [8.498, 3.562, 5.864], [2.8, 2.696, 7.802], [2.212, 1.786, 10.035], [8.008, 3.945, 10.688], [2.527, 5.094, 14.484], [9.347, 2.106, 7.84], [7.524, 4.675, 6.592], [3.039, 5.802, 11.554], [7.769, 8.031, 7.921], [2.544, 9.87, 13.391], [6.704, 9.218, 7.951], [0.111, 6.895, 9.184], [4.327, 6.231, 12.523], [3.265, 4.152, 5.717], [8.193, 6.123, 6.208], [9.105, 8.671, 5.681], [2.818, 2.568, 11.324], [6.391, 0.811, 11.233], [9.331, 0.315, 9.937], [9.955, 9.583, 10.82], [9.963, 10.041, 5.994], [0.976, 9.902, 5.474], [5.645, 8.907, 6.766], [2.952, 1.328, 8.666], [0.733, 10.254, 11.583], [5.549, 5.749, 14.801], [5.107, 6.922, 13.807], [1.299, 4.736, 15.513], [9.12, 4.609, 14.176], [1.38, 0.448, 12.875], [9.816, 5.75, 10.015], [2.338, 2.895, 6.245], [7.445, 1.184, 13.877], [4.012, 8.047, 14.446], [4.365, 2.03, 11.327], [3.351, 7.867, 7.841], [0.69, 3.065, 6.113], [9.98, 10.101, 7.616], [4.397, 5.188, 6.355], [5.369, 1.48, 10.124], [5.996, 8.933, 9.389], [5.164, 2.617, 13.823], [5.934, 4.643, 6.152], [2.359, 10.478, 6.09], [3.961, 5.355, 7.924], [3.424, 9.337, 5.668], [2.252, 0.192, 7.722], [2.692, 1.472, 5.495], [4.458, 0.77, 8.93], [8.807, 7.499, 6.814], [10.143, 7.243, 7.677], [4.354, 6.725, 5.741], [1.729, 6.505, 12.053], [5.92, 5.355, 9.995], [6.069, 2.71, 9.41], [9.003, 0.622, 8.398], [7.481, 0.161, 7.968], [0.081, 8.307, 9.994], [3.919, 5.642, 23.947], [5.069, 3.892, 24.372], [3.06, 10.554, 17.8], [-0.117, 10.656, 18.303], [8.404, 7.759, 13.238], [8.38, 8.813, 20.402], [10.319, 3.901, 24.376], [9.695, 10.309, 20.122], [6.752, 5.574, 18.515], [9.421, 1.959, 18.632], [2.627, 3.899, 24.322], [6.625, 10.761, 16.837], [5.39, 5.643, 22.558], [1.306, 5.833, 18.638], [1.417, 8.829, 15.731], [5.389, 9.144, 22.555], [10.316, 10.9, 24.371], [8.139, 2.351, 20.251], [7.874, 10.899, 24.321], [7.916, 9.148, 22.364], [5.39, 2.146, 22.553], [0.816, 6.244, 15.931], [2.624, 10.896, 24.318], [4.442, 5.276, 17.328], [1.605, 4.113, 20.557], [2.668, 2.151, 22.363], [6.907, 2.202, 18.656], [2.667, 9.15, 22.359], [6.145, 3.597, 16.603], [5.066, 10.895, 24.368], [5.064, 7.393, 24.37], [9.726, 8.608, 17.187], [7.936, 5.688, 20.207], [1.255, 10.901, 22.845], [1.17, 7.643, 17.427], [7.918, 5.647, 22.366], [10.315, 7.397, 24.372], [8.862, 4.36, 17.181], [7.873, 7.401, 24.321], [1.524, 9.359, 18.497], [6.508, 3.895, 22.846], [10.196, 9.609, 15.127], [1.258, 3.901, 22.847], [1.591, 7.324, 20.737], [8.185, 9.047, 14.796], [7.919, 2.15, 22.365], [9.341, 0.427, 16.491], [7.876, 3.898, 24.323], [7.669, 9.066, 16.751], [3.917, 9.144, 23.944], [9.167, 9.148, 23.949], [5.982, 10.807, 18.823], [6.504, 7.395, 22.847], [9.17, 5.647, 23.95], [2.623, 7.4, 24.314], [3.922, 2.145, 23.947], [7.413, 9.246, 18.739], [7.274, 5.286, 16.392], [6.506, 10.896, 22.846], [0.139, 9.15, 22.559], [10.525, 4.071, 14.784], [6.677, 3.857, 20.672], [9.239, 4.071, 20.124], [3.975, 5.898, 19.754], [9.171, 2.15, 23.95], [4.861, 7.095, 18.072], [0.14, 2.154, 22.559], [2.668, 5.645, 22.361], [1.253, 7.399, 22.843], [1.466, 1.359, 18.06], [10.33, 8.107, 13.718], [0.139, 5.649, 22.557], [5.975, 1.27, 13.062], [6.853, 10.998, 20.662], [5.338, 3.765, 18.776], [5.955, 7.3, 10.752], [3.146, 7.549, 17.305], [0.294, 3.655, 18.419], [1.886, 3.81, 16.671], [6.804, 7.371, 20.749], [8.535, 6.097, 14.66], [2.238, 5.783, 20.225], [4.592, 9.314, 18.574], [0.324, 0.628, 14.053], [9.519, 4.744, 12.595], [4.22, 4.104, 15.526], [3.608, 10.457, 15.857], [6.472, 7.436, 16.74], [9.278, 7.137, 19.903], [1.764, 7.247, 14.063], [5.069, 10.308, 13.669], [6.263, 7.779, 13.095], [4.307, 1.493, 18.516], [8.768, 9.09, 11.788], [7.955, 2.202, 16.549]]}, "run_times": ["melt and quench of 2 cells with the learned potential PET-MAD, 64 runs (167 atoms): 3,238 to 5,527 s each on 4 vCPUs (AMD EPYC, Intel Xeon).", "r²SCAN relaxation, 128 runs (167 atoms): 131 to 953 s each on 16 vCPUs (AMD EPYC, Intel Xeon).", "HSE06 single point, 4 runs (167 atoms): 482 to 805 s each on 16 vCPUs (AMD EPYC, Intel Xeon)."]}